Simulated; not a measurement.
{"material": "amorphous Ta₁O₂.₁₄N₀.₂₄ on InAlAs₂", "family": "amorphous insulators on silicon, germanium and other cubic channels", "design": {"channel": "InAlAs2", "host": "Ta", "guest": "Ta", "share": 0.5, "nitrogen": 0.1}, "what": "one periodic stack of amorphous Ta₁O₂.₁₄N₀.₂₄ and InAlAs₂(001), with two interfaces", "formula": "Al24In24Ta41As40N11O98", "method": "A stack is periodic, with two abrupt interfaces on InAlAs₂(001), and has no native oxide, interlayer, hydrogen or fixed charge. Both of the channel's faces end in Al and In. The insulator has just enough extra anions to take the electrons of the faces' cut bonds. The channel is an unstrained, ordered cell of eight atoms, and not a random alloy. The insulator was melted and quenched between the faces by the learned potential PET-MAD, with every mass set to 25 u, under restraints that keep the channel whole, its back bonds free of anions, the anions apart and the film unpolarised. Then r²SCAN relaxed it for up to about eight steps at one k-point, with the channel's inner planes held, and lined up the two sides by the potentials at their atoms. The insulator's edges are medians over 6 cells of the glass alone, which PET-MAD quenched and r²SCAN relaxed. They are from PBE0 with 1/ε∞ of exact exchange, in one snapshot of PET-MAD's zero-point and 300 K vibrations. The channel's edges are HSE06's at r²SCAN's lattice, with the valence edge raised as spin–orbit coupling raises r²SCAN's. The code is our DFT code, but for the channel's lattice and spin–orbit shift and the glass's ε∞, which are VASP's.", "check_against_measurements": {"summary": "This method failed its check, against internal photoemission from one group on 12 channels and photoemission from seven groups on silicon. Between channels, a change in the insulator's conduction edge over the channel's valence edge was 0.68 eV off (root mean square), where 0.5 was allowed and predicting no change gives 0.70. A change of insulator was 0.69 eV off for electrons, against 0.64, and 0.87 for holes, against 0.92. Without silica, both were about twice as far off as predicting no change. Against internal photoemission, the conduction edges of insulators other than silica lay 0.5 eV too low on silicon, on average, and 0.5 eV too high on germanium. Barriers for holes were 0.7 eV too high on average, and Al₂O₃'s and HfO₂'s on silicon 0.9 to 2.3 eV too high. Nine of the alloy channels weren't compared, SiGe among them. The channel's gap, which the barrier for electrons subtracts, is unchecked, as are the density, the permittivity and the bonds.", "properties": {}}, "caveats": ["The potential feels no long-range field, and it sets where the ions near the interface end up, and so the interface's dipole. Melting eight pairs again in r²SCAN moved their mean barriers by up to 0.7 eV, and the standard errors leave that out.", "A stack has a gap if r²SCAN gives it over 0.3 eV at its one k-point. The others are averaged in, and the mean is unsound if they are the majority.", "By our own rule, a cell is partly crystallised if its cations' strongest Bragg peak is over half a perfect crystal's. Glassy ones have 0.15 to 0.4 of it, and some lie between.", "The hybrid's gaps of these glasses can miss those of real films by about 2 eV either way. Silica's is 9.9 eV against a measured 8.9 (Afanas'ev and Stesmans, 2000)."], "this_stack": {"electron_barrier_ev": 0.821, "hole_barrier_ev": 2.603, "r2scan_gap_at_one_k_point_ev": 1.736}, "mean_of_all_stacks": {"electron_barrier_ev": 0.76, "hole_barrier_ev": 2.661, "percent_with_a_gap": 100.0}, "partly_crystallised": false, "strongest_bragg_peak_of_the_cations": 0.24, "mean_atom_of_the_channel_faces": {"bonds_to_insulator_anions": 2.312, "bonds_to_insulator_cations": 0.312, "bonds_along_the_face": 0.0, "share_with_under_four_bonds": 0.0}, "largest_force_left_ev_angstrom": 0.053, "quench_ps": 13.8, "structure_from_learned_potential": {"lattice_angstrom": [[11.771, 0.0, 0.0], [0.0, 11.771, 0.0], [0.0, 0.0, 33.077]], "sites_fractional": [["Al", 0.0019, 0.011, 0.4299], ["In", 0.2337, 0.2169, 0.4273], ["Al", 0.0161, 0.5241, 0.4489], ["In", 0.2366, 0.7553, 0.4443], ["Al", 0.5231, 0.9256, 0.4577], ["In", 0.6828, 0.2024, 0.453], ["Al", 0.5016, 0.5171, 0.4475], ["In", 0.7942, 0.7762, 0.4323], ["As", 0.1044, 0.3792, 0.4016], ["As", 0.4061, 0.1124, 0.3996], ["As", 0.1185, 0.8749, 0.3932], ["As", 0.381, 0.6303, 0.402], ["As", 0.609, 0.3738, 0.4052], ["As", 0.8641, 0.1408, 0.4009], ["As", 0.6181, 0.8628, 0.3968], ["As", 0.9018, 0.6201, 0.3962], ["Al", 0.9924, 0.2525, 0.3566], ["In", 0.2599, 0.0067, 0.3545], ["Al", 0.0042, 0.7503, 0.3523], ["In", 0.2471, 0.4983, 0.3573], ["Al", 0.4977, 0.2507, 0.3564], ["In", 0.7496, 0.0042, 0.355], ["Al", 0.496, 0.7443, 0.3547], ["In", 0.7473, 0.4944, 0.3579], ["As", 0.1142, 0.125, 0.3114], ["As", 0.3858, 0.375, 0.3114], ["As", 0.1142, 0.625, 0.3114], ["As", 0.3858, 0.875, 0.3114], ["As", 0.6142, 0.125, 0.3114], ["As", 0.8858, 0.375, 0.3114], ["As", 0.6142, 0.625, 0.3114], ["As", 0.8858, 0.875, 0.3114], ["Al", 0.0, 0.0, 0.2669], ["In", 0.25, 0.25, 0.2669], ["Al", 0.0, 0.5, 0.2669], ["In", 0.25, 0.75, 0.2669], ["Al", 0.5, 0.0, 0.2669], ["In", 0.75, 0.25, 0.2669], ["Al", 0.5, 0.5, 0.2669], ["In", 0.75, 0.75, 0.2669], ["As", 0.1142, 0.375, 0.2224], ["As", 0.3858, 0.125, 0.2224], ["As", 0.1142, 0.875, 0.2224], ["As", 0.3858, 0.625, 0.2224], ["As", 0.6142, 0.375, 0.2224], ["As", 0.8858, 0.125, 0.2224], ["As", 0.6142, 0.875, 0.2224], ["As", 0.8858, 0.625, 0.2224], ["Al", 0.0, 0.25, 0.1779], ["In", 0.25, 0.0, 0.1779], ["Al", 0.0, 0.75, 0.1779], ["In", 0.25, 0.5, 0.1779], ["Al", 0.5, 0.25, 0.1779], ["In", 0.75, 0.0, 0.1779], ["Al", 0.5, 0.75, 0.1779], ["In", 0.75, 0.5, 0.1779], ["As", 0.1142, 0.125, 0.1334], ["As", 0.3858, 0.375, 0.1334], ["As", 0.1142, 0.625, 0.1334], ["As", 0.3858, 0.875, 0.1334], ["As", 0.6142, 0.125, 0.1334], ["As", 0.8858, 0.375, 0.1334], ["As", 0.6142, 0.625, 0.1334], ["As", 0.8858, 0.875, 0.1334], ["Al", 0.996, 0.0026, 0.0901], ["In", 0.2598, 0.2426, 0.0903], ["Al", 0.0031, 0.4978, 0.0908], ["In", 0.2468, 0.7501, 0.0887], ["Al", 0.4994, 0.9977, 0.0906], ["In", 0.7412, 0.2622, 0.0875], ["Al", 0.4952, 0.508, 0.0864], ["In", 0.7524, 0.7448, 0.0868], ["As", 0.1232, 0.3742, 0.0514], ["As", 0.4053, 0.1298, 0.0467], ["As", 0.1111, 0.8806, 0.048], ["As", 0.3801, 0.6376, 0.0396], ["As", 0.6097, 0.3875, 0.039], ["As", 0.8815, 0.1304, 0.0464], ["As", 0.5953, 0.8665, 0.0432], ["As", 0.9022, 0.6235, 0.0446], ["Al", 0.0289, 0.2347, 0.0076], ["In", 0.2368, 0.0295, 0.0126], ["Al", 0.0073, 0.7612, 0.9978], ["In", 0.2651, 0.4754, 0.0019], ["Al", 0.511, 0.249, 0.9907], ["In", 0.722, 0.0181, 0.0109], ["Al", 0.4412, 0.8132, 0.992], ["In", 0.7484, 0.5289, 1.0], ["N", 0.5386, 0.32, 0.9357], ["O", 0.5956, 0.9145, 0.5786], ["Ta", 0.3214, 0.7623, 0.7495], ["Ta", 0.8715, 0.494, 0.5385], ["Ta", 0.1105, 0.3064, 0.7007], ["O", 0.2242, 0.8061, 0.5079], ["O", 0.7619, 0.6669, 0.7735], ["Ta", 0.8895, 0.1964, 0.5414], ["O", 0.087, 0.948, 0.839], ["Ta", 0.3325, 0.9257, 0.526], ["O", 0.2523, 0.6469, 0.9046], ["O", 0.2874, 0.4593, 0.6695], ["O", 0.8157, 0.3444, 0.5444], ["O", 0.3697, 0.8399, 0.5741], ["Ta", 0.651, 0.0895, 0.7712], ["O", 0.5417, 0.5525, 0.8902], ["O", 0.5886, 0.9042, 0.6628], ["O", 0.1885, 0.9975, 0.9113], ["O", 0.4289, 0.7587, 0.8721], ["Ta", 0.4142, 0.6415, 0.9096], ["O", 0.2525, 0.6531, 0.627], ["Ta", 0.3519, 0.0045, 0.9116], ["Ta", 0.6341, 0.0208, 0.5307], ["O", 0.8905, 0.8565, 0.9885], ["O", 0.8799, 0.3319, 0.8113], ["O", 0.7157, 0.6873, 0.9674], ["Ta", 0.6333, 0.0468, 0.925], ["O", 0.5252, 0.1991, 0.7708], ["O", 0.7095, 0.9393, 0.7539], ["O", 0.5967, 0.6179, 0.4693], ["N", 0.0221, 0.2582, 0.522], ["N", 0.9502, 0.9542, 0.9023], ["N", 0.0403, 0.1788, 0.676], ["O", 0.0367, 0.1972, 0.9151], ["O", 0.8335, 0.8447, 0.6932], ["O", 0.4027, 0.2737, 0.5655], ["O", 0.0713, 0.4138, 0.6554], ["O", 0.4622, 0.0266, 0.5314], ["O", 0.3877, 0.8219, 0.7023], ["O", 0.36, 0.1549, 0.9227], ["O", 0.4223, 0.4554, 0.4864], ["Ta", 0.9402, 0.462, 0.842], ["O", 0.5589, 0.9983, 0.8063], ["Ta", 0.7646, 0.7129, 0.8282], ["O", 0.6298, 0.0945, 0.7132], ["O", 0.0225, 0.2995, 0.7484], ["O", 0.7898, 0.7678, 0.4963], ["Ta", 0.4942, 0.1832, 0.5998], ["O", 0.6269, 0.785, 0.8356], ["O", 0.1153, 0.4865, 0.7238], ["Ta", 0.2141, 0.0138, 0.8005], ["O", 0.4681, 0.7177, 0.9535], ["O", 0.9708, 0.3328, 0.9726], ["Ta", 0.4863, 0.9045, 0.6165], ["O", 0.9159, 0.9122, 0.4581], ["O", 0.8318, 0.1352, 0.7567], ["O", 0.8064, 0.06, 0.6683], ["O", 0.5192, 0.6661, 0.5515], ["Ta", 0.4471, 0.4263, 0.6634], ["O", 0.7456, 0.59, 0.5386], ["O", 0.2668, 0.6179, 0.549], ["O", 0.627, 0.1402, 0.5721], ["O", 0.4211, 0.5015, 0.6054], ["O", 0.1918, 0.1527, 0.8465], ["Ta", 0.0921, 0.6113, 0.7576], ["O", 0.367, 0.4918, 0.938], ["O", 0.2515, 0.2492, 0.7141], ["O", 0.7163, 0.1597, 0.8194], ["Ta", 0.233, 0.3056, 0.8458], ["O", 0.5834, 0.8502, 0.5019], ["N", 0.2661, 0.2437, 0.4922], ["Ta", 0.9742, 0.8443, 0.8613], ["O", 0.0184, 0.511, 0.8926], ["O", 0.379, 0.9049, 0.4691], ["Ta", 0.4863, 0.8844, 0.8373], ["Ta", 0.135, 0.1474, 0.5068], ["O", 0.811, 0.5611, 0.846], ["Ta", 0.0588, 0.0642, 0.8863], ["Ta", 0.3844, 0.6431, 0.5883], ["Ta", 0.801, 0.2304, 0.8589], ["O", 0.0795, 0.0896, 0.7781], ["O", 0.4182, 0.8202, 0.791], ["O", 0.8552, 0.3387, 0.6668], ["Ta", 0.4049, 0.3094, 0.509], ["N", 0.1084, 0.0978, 0.4542], ["O", 0.9432, 0.1424, 0.8419], ["Ta", 0.8958, 0.1867, 0.6546], ["O", 0.8809, 0.8172, 0.814], ["Ta", 0.0405, 0.361, 0.9238], ["Ta", 0.1741, 0.5775, 0.667], ["Ta", 0.9184, 0.4896, 0.6515], ["Ta", 0.8152, 0.7841, 0.9444], ["O", 0.689, 0.3498, 0.8625], ["Ta", 0.8148, 0.7061, 0.7203], ["O", 0.3818, 0.342, 0.8675], ["O", 0.0957, 0.3765, 0.8362], ["N", 0.594, 0.1166, 0.9739], ["O", 0.7487, 0.1415, 0.9021], ["O", 0.7152, 0.9225, 0.944], ["O", 0.2017, 0.3332, 0.9063], ["O", 0.8671, 0.4949, 0.6008], ["N", 0.5391, 0.5474, 0.6746], ["O", 0.9727, 0.038, 0.5267], ["O", 0.822, 0.5762, 0.6873], ["O", 0.524, 0.2946, 0.6384], ["O", 0.5302, 0.2418, 0.4891], ["O", 0.9476, 0.6837, 0.949], ["N", 0.1188, 0.6228, 0.4717], ["O", 0.0224, 0.6169, 0.6513], ["O", 0.3311, 0.9684, 0.8481], ["O", 0.1958, 0.6842, 0.7096], ["Ta", 0.5081, 0.6974, 0.6921], ["O", 0.0607, 0.7263, 0.8792], ["O", 0.7608, 0.1425, 0.5086], ["O", 0.6142, 0.0388, 0.4711], ["N", 0.5131, 0.9809, 0.8928], ["O", 0.4472, 0.3504, 0.7152], ["O", 0.9063, 0.1736, 0.5985], ["N", 0.427, 0.0545, 0.622], ["O", 0.0099, 0.7929, 0.5366], ["O", 0.1295, 0.1449, 0.9901], ["O", 0.2176, 0.6653, 0.7852], ["O", 0.9111, 0.483, 0.4836], ["O", 0.3033, 0.3328, 0.7933], ["Ta", 0.1253, 0.6696, 0.5256], ["O", 0.6501, 0.7413, 0.711], ["O", 0.1278, 0.4891, 0.9549], ["Ta", 0.1054, 0.635, 0.9275], ["O", 0.22, 0.0303, 0.5376], ["Ta", 0.7067, 0.9568, 0.6967], ["O", 0.7742, 0.9427, 0.5441], ["O", 0.4641, 0.736, 0.6328], ["O", 0.0041, 0.5538, 0.801], ["O", 0.3633, 0.3118, 0.9853], ["O", 0.4284, 0.6415, 0.7389], ["Ta", 0.6368, 0.6976, 0.5148], ["Ta", 0.9551, 0.1898, 0.7832], ["O", 0.1397, 0.72, 0.9741], ["O", 0.8226, 0.7639, 0.8845], ["O", 0.3176, 0.1042, 0.7725], ["O", 0.744, 0.4641, 0.9414], ["Ta", 0.6299, 0.4257, 0.9072], ["O", 0.3656, 0.9244, 0.9644], ["O", 0.9039, 0.3451, 0.8874], ["Ta", 0.9039, 0.8934, 0.5157], ["Ta", 0.3808, 0.2506, 0.7536], ["Ta", 0.3737, 0.333, 0.9265], ["O", 0.0186, 0.5646, 0.5483], ["O", 0.9717, 0.7019, 0.7382], ["O", 0.217, 0.8908, 0.7668]]}, "structure_after_r2scan": {"lattice_angstrom": [[11.771, 0.0, 0.0], [0.0, 11.771, 0.0], [0.0, 0.0, 33.077]], "sites_fractional": [["Al", 0.004, 0.0086, 0.43], ["In", 0.2353, 0.2183, 0.4262], ["Al", 0.0187, 0.524, 0.4489], ["In", 0.2363, 0.7533, 0.4447], ["Al", 0.5284, 0.9224, 0.4598], ["In", 0.6815, 0.2011, 0.4534], ["Al", 0.5005, 0.5161, 0.4481], ["In", 0.7937, 0.7736, 0.4327], ["As", 0.105, 0.3786, 0.4014], ["As", 0.408, 0.1127, 0.4001], ["As", 0.1208, 0.8728, 0.3932], ["As", 0.382, 0.6312, 0.4025], ["As", 0.6082, 0.3725, 0.4057], ["As", 0.8656, 0.1415, 0.4023], ["As", 0.6191, 0.8626, 0.3978], ["As", 0.9023, 0.6195, 0.3964], ["Al", 0.9925, 0.2519, 0.3563], ["In", 0.2613, 0.0072, 0.3547], ["Al", 0.0041, 0.7501, 0.3523], ["In", 0.2479, 0.4989, 0.3572], ["Al", 0.4972, 0.2503, 0.3562], ["In", 0.7509, 0.0054, 0.3556], ["Al", 0.4969, 0.745, 0.3548], ["In", 0.7467, 0.4937, 0.3581], ["As", 0.1142, 0.125, 0.3114], ["As", 0.3858, 0.375, 0.3114], ["As", 0.1142, 0.625, 0.3114], ["As", 0.3858, 0.875, 0.3114], ["As", 0.6142, 0.125, 0.3114], ["As", 0.8858, 0.375, 0.3114], ["As", 0.6142, 0.625, 0.3114], ["As", 0.8858, 0.875, 0.3114], ["Al", 0.0, 0.0, 0.2669], ["In", 0.25, 0.25, 0.2669], ["Al", 0.0, 0.5, 0.2669], ["In", 0.25, 0.75, 0.2669], ["Al", 0.5, 0.0, 0.2669], ["In", 0.75, 0.25, 0.2669], ["Al", 0.5, 0.5, 0.2669], ["In", 0.75, 0.75, 0.2669], ["As", 0.1142, 0.375, 0.2224], ["As", 0.3858, 0.125, 0.2224], ["As", 0.1142, 0.875, 0.2224], ["As", 0.3858, 0.625, 0.2224], ["As", 0.6142, 0.375, 0.2224], ["As", 0.8858, 0.125, 0.2224], ["As", 0.6142, 0.875, 0.2224], ["As", 0.8858, 0.625, 0.2224], ["Al", 0.0, 0.25, 0.1779], ["In", 0.25, 0.0, 0.1779], ["Al", 0.0, 0.75, 0.1779], ["In", 0.25, 0.5, 0.1779], ["Al", 0.5, 0.25, 0.1779], ["In", 0.75, 0.0, 0.1779], ["Al", 0.5, 0.75, 0.1779], ["In", 0.75, 0.5, 0.1779], ["As", 0.1142, 0.125, 0.1334], ["As", 0.3858, 0.375, 0.1334], ["As", 0.1142, 0.625, 0.1334], ["As", 0.3858, 0.875, 0.1334], ["As", 0.6142, 0.125, 0.1334], ["As", 0.8858, 0.375, 0.1334], ["As", 0.6142, 0.625, 0.1334], ["As", 0.8858, 0.875, 0.1334], ["Al", 0.9978, 0.0016, 0.0903], ["In", 0.2621, 0.2403, 0.0905], ["Al", 0.0054, 0.4959, 0.0912], ["In", 0.2485, 0.7489, 0.0892], ["Al", 0.5021, 0.995, 0.0902], ["In", 0.7435, 0.2591, 0.0883], ["Al", 0.4977, 0.5052, 0.0868], ["In", 0.7552, 0.7418, 0.0875], ["As", 0.1249, 0.3717, 0.0514], ["As", 0.406, 0.1261, 0.0463], ["As", 0.112, 0.8781, 0.0479], ["As", 0.3838, 0.6367, 0.0401], ["As", 0.611, 0.3819, 0.0397], ["As", 0.8839, 0.1291, 0.0464], ["As", 0.5987, 0.8613, 0.0436], ["As", 0.9042, 0.6208, 0.0452], ["Al", 0.0307, 0.2328, 0.008], ["In", 0.2383, 0.0254, 0.0117], ["Al", 0.0076, 0.7572, 0.9987], ["In", 0.2686, 0.4738, 0.0035], ["Al", 0.5151, 0.2416, 0.9913], ["In", 0.7307, 0.0087, 0.0115], ["Al", 0.4456, 0.8081, 0.993], ["In", 0.7522, 0.5205, 0.0014], ["N", 0.5427, 0.3137, 0.9373], ["O", 0.6025, 0.9049, 0.5799], ["Ta", 0.3277, 0.756, 0.7518], ["Ta", 0.8776, 0.4927, 0.5387], ["Ta", 0.1311, 0.3111, 0.6991], ["O", 0.2309, 0.8032, 0.5093], ["O", 0.7631, 0.6683, 0.7753], ["Ta", 0.8972, 0.1931, 0.5391], ["O", 0.0937, 0.9446, 0.8395], ["Ta", 0.3377, 0.9229, 0.5285], ["O", 0.2585, 0.6449, 0.9071], ["O", 0.2761, 0.4323, 0.6711], ["O", 0.8275, 0.3429, 0.546], ["O", 0.3771, 0.8317, 0.5756], ["Ta", 0.6612, 0.0862, 0.7724], ["O", 0.5488, 0.5472, 0.8917], ["O", 0.6046, 0.908, 0.6637], ["O", 0.1952, 0.9939, 0.9126], ["O", 0.4353, 0.755, 0.873], ["Ta", 0.4212, 0.6377, 0.9104], ["O", 0.2623, 0.6425, 0.6295], ["Ta", 0.3584, 0.0, 0.913], ["Ta", 0.6401, 0.0176, 0.5327], ["O", 0.8905, 0.8518, 0.989], ["O", 0.888, 0.3291, 0.8115], ["O", 0.7152, 0.6783, 0.9685], ["Ta", 0.6408, 0.0432, 0.9256], ["O", 0.5358, 0.1942, 0.7724], ["O", 0.7133, 0.9374, 0.7518], ["O", 0.5964, 0.6172, 0.4699], ["N", 0.0269, 0.2541, 0.5172], ["N", 0.9564, 0.9569, 0.9023], ["N", 0.0649, 0.1916, 0.6692], ["O", 0.0447, 0.1959, 0.9154], ["O", 0.8305, 0.8373, 0.6936], ["O", 0.395, 0.2636, 0.5645], ["O", 0.0742, 0.4222, 0.6535], ["O", 0.4665, 0.0304, 0.5376], ["O", 0.3949, 0.8091, 0.7036], ["O", 0.3674, 0.1497, 0.9251], ["O", 0.4215, 0.456, 0.4873], ["Ta", 0.9477, 0.4594, 0.8422], ["O", 0.5662, 0.9926, 0.8061], ["Ta", 0.77, 0.7113, 0.83], ["O", 0.6506, 0.1049, 0.7137], ["O", 0.0321, 0.2934, 0.7445], ["O", 0.7914, 0.7669, 0.497], ["Ta", 0.4885, 0.1646, 0.5957], ["O", 0.6331, 0.7847, 0.8382], ["O", 0.1157, 0.4843, 0.7241], ["Ta", 0.2228, 0.008, 0.8018], ["O", 0.4741, 0.7132, 0.9543], ["O", 0.9733, 0.3306, 0.9725], ["Ta", 0.4955, 0.8932, 0.6187], ["O", 0.9186, 0.9089, 0.458], ["O", 0.8465, 0.1294, 0.7585], ["O", 0.8347, 0.06, 0.6685], ["O", 0.5241, 0.6571, 0.5529], ["Ta", 0.439, 0.4053, 0.6615], ["O", 0.7483, 0.5852, 0.5376], ["O", 0.2722, 0.6151, 0.5502], ["O", 0.6351, 0.1353, 0.574], ["O", 0.4172, 0.4896, 0.6049], ["O", 0.2033, 0.1485, 0.848], ["Ta", 0.0955, 0.6123, 0.7573], ["O", 0.3723, 0.4894, 0.9399], ["O", 0.2576, 0.2342, 0.7176], ["O", 0.7269, 0.1492, 0.8209], ["Ta", 0.2423, 0.3019, 0.8469], ["O", 0.5855, 0.8478, 0.5041], ["N", 0.2702, 0.2397, 0.4907], ["Ta", 0.9792, 0.8439, 0.8627], ["O", 0.0239, 0.5093, 0.893], ["O", 0.3851, 0.91, 0.4725], ["Ta", 0.4933, 0.8823, 0.8388], ["Ta", 0.1413, 0.1419, 0.5052], ["O", 0.8186, 0.5583, 0.8467], ["Ta", 0.0679, 0.0635, 0.8867], ["Ta", 0.3905, 0.6352, 0.5888], ["Ta", 0.8104, 0.2242, 0.8603], ["O", 0.0936, 0.0909, 0.7796], ["O", 0.4249, 0.814, 0.7924], ["O", 0.8649, 0.3363, 0.6628], ["Ta", 0.4055, 0.3087, 0.5092], ["N", 0.1163, 0.0901, 0.4531], ["O", 0.9544, 0.1421, 0.8423], ["Ta", 0.9166, 0.1882, 0.651], ["O", 0.884, 0.8175, 0.8158], ["Ta", 0.0457, 0.3596, 0.9245], ["Ta", 0.173, 0.5719, 0.6674], ["Ta", 0.9209, 0.4914, 0.6512], ["Ta", 0.815, 0.7746, 0.9459], ["O", 0.6958, 0.3408, 0.8635], ["Ta", 0.8147, 0.7016, 0.7214], ["O", 0.389, 0.3375, 0.8694], ["O", 0.1033, 0.3711, 0.8369], ["N", 0.6012, 0.1104, 0.9745], ["O", 0.7601, 0.1376, 0.904], ["O", 0.7185, 0.9162, 0.9443], ["O", 0.208, 0.3308, 0.9074], ["O", 0.8684, 0.5074, 0.6009], ["N", 0.5287, 0.5265, 0.6749], ["O", 0.9787, 0.0344, 0.5254], ["O", 0.8286, 0.5686, 0.6902], ["O", 0.5128, 0.277, 0.635], ["O", 0.5322, 0.2425, 0.4903], ["O", 0.9495, 0.6778, 0.9504], ["N", 0.1215, 0.6218, 0.4724], ["O", 0.026, 0.6223, 0.653], ["O", 0.3362, 0.9621, 0.8487], ["O", 0.2, 0.678, 0.7106], ["Ta", 0.5062, 0.6765, 0.6936], ["O", 0.0671, 0.7272, 0.8813], ["O", 0.7644, 0.1428, 0.5085], ["O", 0.6148, 0.0374, 0.474], ["N", 0.5191, 0.9784, 0.8926], ["O", 0.4502, 0.3325, 0.7136], ["O", 0.9235, 0.1687, 0.5954], ["N", 0.4277, 0.0386, 0.623], ["O", 0.0138, 0.7884, 0.5365], ["O", 0.1322, 0.1443, 0.9903], ["O", 0.2186, 0.6651, 0.7868], ["O", 0.9143, 0.4836, 0.4836], ["O", 0.3146, 0.3273, 0.7945], ["Ta", 0.1304, 0.6669, 0.5263], ["O", 0.6503, 0.713, 0.7098], ["O", 0.132, 0.487, 0.9557], ["Ta", 0.1103, 0.6335, 0.9287], ["O", 0.2247, 0.0279, 0.5388], ["Ta", 0.7222, 0.9683, 0.6951], ["O", 0.7815, 0.9427, 0.5449], ["O", 0.4748, 0.7244, 0.6342], ["O", 0.0125, 0.5489, 0.8012], ["O", 0.366, 0.3091, 0.9867], ["O", 0.4272, 0.6286, 0.742], ["Ta", 0.6398, 0.6933, 0.5155], ["Ta", 0.9682, 0.1919, 0.783], ["O", 0.1408, 0.7196, 0.9751], ["O", 0.8295, 0.7614, 0.8862], ["O", 0.3323, 0.0938, 0.7745], ["O", 0.7474, 0.4551, 0.9423], ["Ta", 0.6342, 0.4176, 0.908], ["O", 0.3712, 0.9196, 0.9652], ["O", 0.9109, 0.3422, 0.8875], ["Ta", 0.9085, 0.8897, 0.5153], ["Ta", 0.3886, 0.2406, 0.7553], ["Ta", 0.3765, 0.3308, 0.9288], ["O", 0.0272, 0.5586, 0.5487], ["O", 0.973, 0.7018, 0.74], ["O", 0.2232, 0.8869, 0.7672]]}, "definitions": "The barrier for holes is the channel's valence edge less the insulator's, and that for electrons is the insulator's conduction edge less the channel's. By our own rule, the glass's valence edge passes over one filled level for every 20 anions, which in oxides usually puts it 0.2 to 0.7 eV under the highest, and with nitrogen can put it further. Its conduction edge passes over up to as many empty levels that are spread over fewer than ten atoms.", "run_times": ["r²SCAN and HSE06 on the channel's crystal in our DFT code (8 atoms): 322 s on 16 vCPUs (Intel Xeon).", "melt, quench and vibrations of the glass with PET-MAD, 6 runs (98 atoms): 808 to 2,066 s each on 4 vCPUs (AMD EPYC, Intel Xeon).", "r²SCAN relaxation of the glass in our DFT code, 6 runs (98 atoms): 106 to 384 s each on 16 vCPUs (AMD EPYC).", "levels of the glass in our DFT code, once with HSE06 and twice with dielectric-dependent PBE0, 6 runs (98 atoms): 179 to 394 s each on 16 vCPUs (AMD EPYC).", "melt and quench of the insulator on the channel with PET-MAD, 10 runs (238 atoms): 476 to 2,633 s each on 16 vCPUs (AMD EPYC, Intel Xeon).", "r²SCAN relaxation of the stack in our DFT code, 10 runs (238 atoms): 309 to 693 s each on 16 vCPUs (AMD EPYC, Intel Xeon)."]}